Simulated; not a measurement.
{"formula": "Rb6UMo4O18", "space_group": "C2/c", "property": "refractive index and optical absorption", "method": {"name": "r²SCAN by independent particles, moved to HSE06's gap, without excitons, local fields, phonons or spin–orbit coupling", "program": "dft", "known_error": "In our tests on 54 crystals with direct gaps over 1.2 eV, it missed the refractive index measured below the gap by 3% on average, while Abbe numbers were about a quarter too high, and absorption near the edge was often only half the measured."}, "notes": ["The onsets share the error of HSE06's gap.", "Coordinates of k are in the reciprocal axes of the conventional cell.", "The remaining notes are on the crystal's structure and ground state.", "Where empty 5f levels set the gap, that in r²SCAN can be far narrower than a hybrid functional's, and we haven't tested it against measurement.", "With spin–orbit coupling a gap in r²SCAN is usually too narrow, so it needn't be nearer the real one than the gap without."], "caution": "Some of these results are doubtful; see the notes after them.", "values": {"refractive_index_at_long_wavelengths": 1.76, "electronic_permittivity": 3.11, "refractive_index_at_589_nm": 1.79, "refractive_index_at_589_nm_by_polarisation": {"along b": 1.78, "nearly perpendicular to the ab plane": 1.8, "at 3° from a": 1.8}, "birefringence_at_long_wavelengths": 0.019, "birefringence_at_589_nm": 0.019, "abbe_number": 38, "onset_of_direct_absorption_at_1_per_μm_eV": 4.95, "onset_above_band_gap_eV": 0.45, "onset_of_direct_absorption_at_10_per_μm_eV": 5.35, "direct_absorption_at_589_nm_per_μm": 0, "efficiency_of_an_ideal_solar_cell_0.5_μm_thick_by_direct_absorption_percent": 0.0}, "structure": {"cell": {"a": 17.332, "b": 11.522, "c": 13.984, "beta": 127.67}, "sites": [["Rb", "4e", 0, 0.1822, 0.25], ["Rb", "4e", 0, 0.508, 0.25], ["Rb", "8f", 0.1407, 0.1753, 0.8361], ["Rb", "8f", 0.2126, 0.3613, 0.6671], ["U", "4a", 0, 0, 0], ["Mo", "8f", 0.064, 0.3139, 0.0452], ["Mo", "8f", 0.2381, 0.0596, 0.572], ["O", "8f", 0.0039, 0.0394, 0.877], ["O", "8f", 0.0104, 0.3057, 0.8909], ["O", "8f", 0.0168, 0.384, 0.4385], ["O", "8f", 0.0808, 0.1639, 0.101], ["O", "8f", 0.1432, 0.0955, 0.5889], ["O", "8f", 0.1671, 0.3399, 0.3499], ["O", "8f", 0.1769, 0.3839, 0.1241], ["O", "8f", 0.1869, 0.0636, 0.419], ["O", "8f", 0.2157, 0.4189, 0.8747]], "relaxed_in": "r²SCAN", "starting_structure": "a calculated one from the Materials Project"}, "ground_state": {"method": "r²SCAN", "program": "dft", "energy_above_hull_meV_per_atom": 0, "magnetic_order": "none"}, "notes_on_the_results": {"notes": ["Every transition is moved up by 1.75 eV, which makes the least direct gap 4.50 eV, as in HSE06. That is also its band gap.", "The transition across r²SCAN's least direct gap, at the zone-boundary point k = (1, 0, 0), is forbidden or nearly so: its Kane energy 2|p|²/m is under 0.01 eV. The first transition at that point whose mean Kane energy is 1 eV or more lies 2.27 eV higher.", "Direct absorption that is under 1 per μm, but can still matter in a thick piece, begins at the least direct gap of 4.50 eV.", "Some polarisation reaches 1 per μm at 4.91 eV, and at 5.07 eV all of them do, a spread of 0.16 eV. The first polarisation lies along b and the last along c, 90° apart. In between, the strongest absorption falls back to 1.4 per μm, at 5.02 eV.", "Up to 12 eV, the mean ε₂, smoothed by 0.1 eV, has peaks of 1.0 at 5.5 eV, 5.0 at 7.0 eV, 3.7 at 9.0 eV and 4.5 at 9.9 eV.", "With an empty 5f shell, the real absorption can begin far under HSE06's gap. UO₃'s begins about 1 eV under it (Wei et al., Chem. Sci. 16, 6744, 2025), and uranyl salts absorb from 2.5 eV (Skrodzki et al., Sci. Rep. 8, 11629, 2018), though our HSE06 gives UO₂F₂ a gap of 5.0 eV. If p, d or f levels of uranium form a band edge, spin–orbit coupling mixes them, which can brighten a weak or forbidden transition, though not one that parity forbids, and can shrink the spread between polarisations. r²SCAN misplaces the f levels of uranium, so the transitions from or to them are unreliable.", "Spin–orbit coupling, which is left out, narrows the least direct gap by 0.22 eV, and may move the onsets by as much.", "A uranyl group also absorbs light from about 2.5 eV (Skrodzki et al., 2018, Sci. Rep. 8, 11629), by an excitation within the group, which a band gap leaves out.", "The remaining notes are on the crystal's structure and ground state.", "The ground state's band edges weren't searched for again with spin–orbit coupling, so its gap with that may be too wide."]}, "run_times": {"this_property": ["HSE06 single point with band energies (58 atoms, 9 k-points, bands at 5 k-points): 15 min on 32 vCPUs (Intel Xeon).", "r²SCAN single point with independent-particle optics (58 atoms, 16 k-points, 510 bands, k·p interpolation between the k-points): 88 s on 16 vCPUs (AMD EPYC).", "r²SCAN single point with independent-particle optics (58 atoms, 16 k-points, 1 k-point for the optics, 166 empty bands): 40 s on 16 vCPUs (AMD EPYC).", "Together these used 8.4 vCPU-hours."]}}